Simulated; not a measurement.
{"formula": "La6Ir3Pt", "space_group": "P2_1/m", "property": "Mössbauer parameters", "of": {"nucleus": "193Ir"}, "method": {"name": "r²SCAN", "program": "dft", "known_error": "These runs use's own PAW data, which differ from the ground state's."}, "notes": ["Spin–orbit coupling is left out, which can move the gradients at and beside Ir and Pt. In our tests it moved some heavy elements' by next to nothing, and Bi's in Bi₂Se₃ by over half.", "Where the asymmetry is near 1, the signs and Vzz's axis say little."], "values": {"sites": {"Ir1": {"isomer_shift_mm_per_s": 3.51, "quadrupole_splitting_mm_per_s": -1.72, "Vzz_1e21_V_per_m2": -10.7, "asymmetry": 0.5, "Vzz_axis": "along a"}, "Ir2": {"isomer_shift_mm_per_s": 3.75, "quadrupole_splitting_mm_per_s": 1.33, "Vzz_1e21_V_per_m2": 7.81, "asymmetry": 0.81, "Vzz_axis": "along b"}, "Ir3": {"isomer_shift_mm_per_s": 3.33, "quadrupole_splitting_mm_per_s": -3.4, "Vzz_1e21_V_per_m2": -21.8, "asymmetry": 0.26, "Vzz_axis": "at 76° to its shortest bond (to La)"}}, "mean_isomer_shift_mm_per_s": 3.53}, "structure": {"cell": {"a": 12.138, "b": 4.226, "c": 12.102, "beta": 109.9}, "sites": [["La", "2e", 0.0514, 0.25, 0.4011], ["La", "2e", 0.1028, 0.25, 0.9435], ["La", "2e", 0.3907, 0.25, 0.5503], ["La", "2e", 0.5691, 0.25, 0.9022], ["La", "2e", 0.7273, 0.25, 0.2389], ["La", "2e", 0.7686, 0.25, 0.7308], ["Ir", "2e", 0.0579, 0.25, 0.1695], ["Ir", "2e", 0.3399, 0.25, 0.9218], ["Ir", "2e", 0.7957, 0.25, 0.4946], ["Pt", "2e", 0.4395, 0.25, 0.3117]], "relaxed_in": "r²SCAN", "starting_structure": "a calculated one from the Alexandria database"}, "ground_state": {"method": "r²SCAN", "program": "dft", "energy_above_hull_meV_per_atom": null, "magnetic_order": "none"}, "notes_on_the_results": {"notes": ["The parameters are for atoms at rest. Velocities are for the γ ray of 73 keV. The splitting has the sign of eQVzz, for the ground level's tabulated quadrupole moment Q of +751 mb (Stone, IAEA, INDC(NDS)-0833, 2021). A site's number counts its element's sites in the structure's order.", "By Löwdin's projections in the DFT code, Ir1's d orbitals hold 8.16 electrons, and dxy + dx²−y² − (dxz + dyz)/2 − dz² is −0.03, with z along the axis of Vzz; Ir2's d orbitals hold 8.12 electrons, and dxy + dx²−y² − (dxz + dyz)/2 − dz² is +0.01, with z along the axis of Vzz; Ir3's d orbitals hold 8.13 electrons, and dxy + dx²−y² − (dxz + dyz)/2 − dz² is −0.01, with z along the axis of Vzz. These counts move charge from anions to cations, so they compare only between sites with like neighbours, and to about 0.03 electron. A positive imbalance makes Vzz more positive, but uneven p orbitals, which aren't counted, often outweigh it.", "The isomer shift is against Ir metal, from the density at the nucleus by a straight line that is fitted to the measured shifts of 7 sites. So few sites make the known error itself unsure, and five of them are complex ions, which we calculated in salts of our own choice.", "The remaining notes are on the crystal's structure and ground state.", "We don't give the energy above the hull, which is in doubt."]}, "run_times": {"this_property": ["r²SCAN single point with electric field gradients (20 atoms, 360 k-points): 4.2 min on 16 vCPUs (Intel Xeon).", "r²SCAN single point with electric field gradients on a coarser k-mesh as a check (20 atoms, 144 k-points): 62 s on 4 vCPUs (AMD EPYC).", "r²SCAN single point (20 atoms, 144 k-points): 61 s on 16 vCPUs (AMD EPYC).", "Together these used 87 vCPU-minutes."]}}